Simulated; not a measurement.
{"formula": "La3Y13O24", "space_group": "C2", "property": "electric field gradients and quadrupole couplings", "method": {"name": "r²SCAN", "program": "dft", "known_error": "In our tests on 74 crystals, 83 quadrupole couplings of various elements lay typically 10% from the measured ones, and within 25% four times in five, though small ones can be far off."}, "notes": ["The gradients are for atoms at rest. Vzz is the tensor's principal value of largest size. A coupling is the size of eQVzz/h, for the isotope's tabulated quadrupole moment Q (Stone, IAEA, INDC(NDS)-0833, 2021). A site's number counts its element's sites in the structure's order.", "The remaining notes are on the crystal's structure and ground state.", "The gap in r²SCAN is typically 20 to 30% too narrow, by our tests."], "caution": "Some of these results are doubtful; see the notes after them.", "values": {"sites": {"La1": {"Vzz_1e21_V_per_m2": -13.9, "asymmetry": 0.79, "Vzz_axis": "at 76° to its shortest bond (to O)", "isotope": "139La", "quadrupole_coupling_size_MHz": 69.2, "highest_NQR_line_MHz": 13.9}, "La2": {"Vzz_1e21_V_per_m2": -18.0, "asymmetry": 0.66, "Vzz_axis": "at 40° to its shortest bond (to O)", "isotope": "139La", "quadrupole_coupling_size_MHz": 89.5, "highest_NQR_line_MHz": 18.3}, "Y1": {"Vzz_1e21_V_per_m2": 4.4, "asymmetry": 0.91}, "Y2": {"Vzz_1e21_V_per_m2": -6.16, "asymmetry": 0.54}, "Y3": {"Vzz_1e21_V_per_m2": 4.73, "asymmetry": 0.97}, "Y4": {"Vzz_1e21_V_per_m2": 11.8, "asymmetry": 0.34}, "Y5": {"Vzz_1e21_V_per_m2": 12.3, "asymmetry": 0.17}, "Y6": {"Vzz_1e21_V_per_m2": -6.83, "asymmetry": 0.39}, "Y7": {"Vzz_1e21_V_per_m2": -6.7, "asymmetry": 0.36}, "Y8": {"Vzz_1e21_V_per_m2": -6.96, "asymmetry": 0.67}, "O1": {"Vzz_1e21_V_per_m2": 1.92, "asymmetry": 0.75, "isotope": "17O", "quadrupole_coupling_size_MHz": 1.19, "highest_NQR_line_MHz": 0.327}, "O2": {"Vzz_1e21_V_per_m2": 2.18, "asymmetry": 0.69, "isotope": "17O", "quadrupole_coupling_size_MHz": 1.35, "highest_NQR_line_MHz": 0.376}, "O3": {"Vzz_1e21_V_per_m2": 1.65, "asymmetry": 0.46, "isotope": "17O", "quadrupole_coupling_size_MHz": 1.02, "highest_NQR_line_MHz": 0.294}, "O4": {"Vzz_1e21_V_per_m2": 1.6, "asymmetry": 0.44, "isotope": "17O", "quadrupole_coupling_size_MHz": 0.992, "highest_NQR_line_MHz": 0.287}, "O5": {"Vzz_1e21_V_per_m2": -1.52, "asymmetry": 0.87, "isotope": "17O", "quadrupole_coupling_size_MHz": 0.941, "highest_NQR_line_MHz": 0.254}, "O6": {"Vzz_1e21_V_per_m2": -1.43, "asymmetry": 0.69, "isotope": "17O", "quadrupole_coupling_size_MHz": 0.887, "highest_NQR_line_MHz": 0.247}, "O7": {"Vzz_1e21_V_per_m2": 1.27, "asymmetry": 0.99, "isotope": "17O", "quadrupole_coupling_size_MHz": 0.785, "highest_NQR_line_MHz": 0.208}, "O8": {"Vzz_1e21_V_per_m2": 1.36, "asymmetry": 0.6, "isotope": "17O", "quadrupole_coupling_size_MHz": 0.841, "highest_NQR_line_MHz": 0.238}, "O9": {"Vzz_1e21_V_per_m2": 1.31, "asymmetry": 0.63, "isotope": "17O", "quadrupole_coupling_size_MHz": 0.811, "highest_NQR_line_MHz": 0.228}, "O10": {"Vzz_1e21_V_per_m2": 1.22, "asymmetry": 0.6, "isotope": "17O", "quadrupole_coupling_size_MHz": 0.752, "highest_NQR_line_MHz": 0.213}, "O11": {"Vzz_1e21_V_per_m2": 1.45, "asymmetry": 0.64, "isotope": "17O", "quadrupole_coupling_size_MHz": 0.9, "highest_NQR_line_MHz": 0.253}, "O12": {"Vzz_1e21_V_per_m2": 1.45, "asymmetry": 0.77, "isotope": "17O", "quadrupole_coupling_size_MHz": 0.897, "highest_NQR_line_MHz": 0.247}}}, "structure": {"cell": {"a": 15.157, "b": 10.759, "c": 10.746, "beta": 134.78}, "sites": [["La", "2a", 0, 0, 0], ["La", "4c", 0.2199, 0.5264, 0.9707], ["Y", "2a", 0, 0.4899, 0], ["Y", "2b", 0, 0.0599, 0.5], ["Y", "2b", 0, 0.5624, 0.5], ["Y", "4c", 0.0048, 0.7742, 0.2538], ["Y", "4c", 0.0065, 0.2806, 0.2618], ["Y", "4c", 0.2191, 0.0282, 0.4716], ["Y", "4c", 0.2476, 0.7792, 0.7123], ["Y", "4c", 0.2492, 0.2751, 0.7792], ["O", "4c", 0.0971, 0.406, 0.7005], ["O", "4c", 0.0968, 0.6467, 0.9926], ["O", "4c", 0.098, 0.9076, 0.4873], ["O", "4c", 0.1056, 0.153, 0.2232], ["O", "4c", 0.1229, 0.1422, 0.771], ["O", "4c", 0.1275, 0.9043, 0.9759], ["O", "4c", 0.1298, 0.636, 0.478], ["O", "4c", 0.131, 0.4204, 0.2822], ["O", "4c", 0.1329, 0.3649, 0.0162], ["O", "4c", 0.134, 0.6855, 0.7497], ["O", "4c", 0.1421, 0.1761, 0.5242], ["O", "4c", 0.1487, 0.8749, 0.2736]], "relaxed_in": "r²SCAN", "starting_structure": "a guess, made by putting other elements into another crystal's structure, and relaxing or resizing it with learned potentials"}, "ground_state": {"method": "r²SCAN", "program": "dft", "energy_above_hull_meV_per_atom": 17, "magnetic_order": "none"}, "notes_on_the_results": {"notes": ["Where the asymmetry is near 1, Vzz's sign and axis say little."]}, "run_times": {"this_property": ["r²SCAN single point with electric field gradients (40 atoms, 4×4×4 k-mesh): 28 s on 16 vCPUs (AMD EPYC)."]}}